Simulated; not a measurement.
{"formula": "KPd2Te3", "space_group": "R-3m", "property": "electric field gradients and quadrupole couplings", "method": {"name": "r²SCAN+rVV10", "program": "dft", "known_error": "In our tests on 74 crystals, 83 quadrupole couplings of various elements lay typically 10% from the measured ones, and within 25% four times in five, though small ones can be far off."}, "notes": ["The gradients are for atoms at rest. Vzz is the tensor's principal value of largest size. A coupling is the size of eQVzz/h, for the isotope's tabulated quadrupole moment Q (Stone, IAEA, INDC(NDS)-0833, 2021). A site's number counts its element's sites in the structure's order.", "Spin–orbit coupling is left out, which can move the gradients at and beside Te. In our tests it moved some heavy elements' by next to nothing, and Bi's in Bi₂Se₃ by over half.", "The remaining notes are on the crystal's structure and ground state.", "The ground state's two gaps alone don't show whether spin–orbit coupling has inverted the bands.", "Without spin–orbit coupling, a narrow gap in r²SCAN+rVV10 of a compound of Sb, Te, Hg or Tl can be too wide as well as too narrow.", "With spin–orbit coupling a gap in r²SCAN+rVV10 is usually too narrow, unless the bands are inverted, so it needn't be nearer the real one than the gap without."], "caution": "Some of these results are doubtful; see the notes after them.", "structure": {"cell": {"a": 7.902, "c": 19.434}, "sites": [["K", "6c", 0, 0, 0.2093], ["Pd", "3a", 0, 0, 0], ["Pd", "9e", 0.5, 0, 0], ["Te", "18h", 0.1623, 0.8377, 0.5977]], "relaxed_in": "r²SCAN+rVV10", "starting_structure": "a calculated one from the Alexandria database"}, "values": {"sites": {"K": {"Vzz_1e21_V_per_m2": -0.99, "asymmetry": 0.0, "Vzz_axis": "along c", "isotope": "39K", "quadrupole_coupling_size_MHz": 1.45, "highest_NQR_line_MHz": 0.724}, "Pd1": {"Vzz_1e21_V_per_m2": null}, "Pd2": {"Vzz_1e21_V_per_m2": null}, "Te": {"Vzz_1e21_V_per_m2": -11.8, "asymmetry": 0.31}}}, "ground_state": {"method": "r²SCAN+rVV10", "program": "dft", "energy_above_hull_meV_per_atom": 6, "magnetic_order": "none"}, "notes_on_the_results": {"notes": ["In 10²¹ V/m², Vzz comes out as +1.33 (asymmetry 0.00) at Pd1 and +2.43 (asymmetry 0.34) at Pd2. That isn't given as a value, since it's what is left of large parts that cancel, on which our codes have disagreed."]}, "run_times": {"this_property": ["r²SCAN+rVV10 single point with electric field gradients (12 atoms, 5×5×5 k-mesh): 41 s on 4 vCPUs (Intel Xeon)."]}}